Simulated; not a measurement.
{"film": "amorphous InGaZnO₄ of low density (4.75 g/cm³)", "defect": "one N in place of an O", "series": "N atoms in place of O in amorphous InGaZnO₄ of low density (4.75 g/cm³), from site to site", "method": "Plane-wave PAW DFT in our DFT code, at the one k-point (¼, ¼, ¼) and at the film's own fixed lattice. r²SCAN found the structures, with the middle of a smooth cutoff at 330 eV in the searches and then at 540 eV. HSE06, DD-PBE0 and HISS are single points at those structures, at 510 eV. DD-PBE0 has 1/ε∞ = 0.337 of exact exchange, by the film's calculated ε∞, and HISS is a double range-separated hybrid. An even number of electrons was relaxed without spin, and then tested for a lower magnetic state in r²SCAN, but not in the hybrids. \"HSE06, relaxed\" is no single point, but has each structure converged again in HSE06. At each charge DFT relaxed starting structures about the site. Where a first round of those gave a form of the wanted sort, with an even number of electrons, a learned potential proposed more. The lowest form of that sort was taken, which needn't be the lowest in the cell. Where hops were searched, it then settled, step by step, into any lower minimum that it reaches with its charge kept, either over less than 0.2 eV or, if that minimum is no hop away, by a way no higher than its lowest hop. The film wasn't annealed about it. At −1 it's the ion N³⁻ at the chosen O's site, or within 2.5 Å of it. At 0 that N has one hole, and at +1 it's bonded to a neighbouring O, wherever the two then lie. A lone N with two holes, or one that is bonded to several O, wasn't searched. A single hole counts as trapped if two atoms have at least 0.45 of its spin in r²SCAN, by Hirshfeld's moments. r²SCAN tends to spread a hole, and to distort the film too little about it. It may find none where a hybrid would, and the hybrids' single points may bind one too weakly. That, or a missed form, would make the correlation energy U too low. A formation energy has the Fermi level at the same method's conduction edge, counts N from ½N₂ and O from ½O₂ at rest, and has Kumagai and Oba's correction for a charge's images. A level (q/q′) is the Fermi level at which those charges' lowest forms tie. Unless they say otherwise, levels are counted from the same method's conduction edge in the perfect cell, with its atoms at rest, so a positive one is in the band. The valence edge is that cell's highest filled level, and a level under it means that the holes would rather be in the band. Two charges' forms may lie at different places, and what is calculated from both then includes the energy of that move. The edges are from a 2×2×2 mesh through Γ. Electrons that spread over more than a quarter of the atoms are the band's, and give no value. Atoms' charges and spins, lengths and harmonic wavenumbers are r²SCAN's, the last with all but the defect's own atoms held. A free energy adds the ideal gases, those atoms' modes and an O₂'s spin states, less the chosen O's three modes for each O of the film that those atoms include or replace, and no other change in the film's vibrations or edges. To see whether the glass itself had relaxed, each of r²SCAN's forms was undone and relaxed, which can miss a gain. A form one hop away wasn't, and may include one. It's the end of a hop that was recorded, and others may end lower. In, Ga and Zn count as bonded to O, F or N within 2.65, 2.35 and 2.5 Å, and to Cl within 0.35 more. Two anions are bonded within 2.1 Å, or 2.3 with Cl. A metal's count of O leaves out an added O₂. Its bond to O is broken or made if it passes that length by 0.15 Å on both sides. Coordinates are in Å from the middle of the defect's anions, or from the O that has most of a lone hole, as are a form's distances to the chosen site and to other forms. The film's change leaves out any atom that is added or taken out, with its bonds.", "film's_making": "The film is modelled by 8 cubic, periodic and stoichiometric cells of 168 atoms, with no surface and no hydrogen of their own. A learned potential cooled each from a melt, at 10 K/ps from 1,900 to 700 K, in a swollen box that it then released, which left it less dense, with wider voids. r²SCAN relaxed the cells to zero pressure, though a cube keeps a shear stress of about 1 GPa, and aged them: it put a vacancy (neutral, and +2) or a proton at each O, or a hydride beside each metal atom, relaxed, undid that and relaxed again, and kept any form that was over 0.04 eV lower with no O–O or metal–metal bond. A wider search can still find lower ones. A sputtered or ALD film isn't made so, and its structure may differ.", "known_errors": "At 30 sites of ten such defects in three compositions, r²SCAN's search was repeated with up to twice the starts and other random shakes. Of their 55 forms, 51 kept their energy within 0.05 eV. The other four differed by 0.3 to 0.5 eV (20 to 35% of r²SCAN's mean gap), two each way, so a search can miss a lower form. In cells four times as large, relaxed again in r²SCAN at the lower cutoff and with no new search, 55 formation energies moved by 0.13 eV, and 39 levels by 0.12 (root mean squares; both about 9% of that gap). Those of charged added O, of two holes and of two trapped electrons moved by up to 0.5. At the same structures, 16 r²SCAN levels differed in VASP by 0.04 eV, and 47 formation energies by 0.08 (root mean squares; 3 and 6% of that gap). From each method's conduction edge, 27 two-electron levels of added O, and of N, F or Cl in an O's place, lay on average 0.60 eV higher in r²SCAN than in the RPA with G₀W₀'s edge, and 0.42 higher in HSE06 (20 and 14% of G₀W₀'s gap). DD-PBE0's and HISS's differed from the RPA's by 2 and 4% of it (root mean squares).", "lab_check": "No energy or level of this defect in an amorphous film was compared with a measurement, so those and their trends with composition are unchecked. In crystals, the enthalpies of making Zn₃N₂, GaN and InN from their metals' oxides and N₂, with O₂ given off, were compared with measured ones, at 298 K and with r²SCAN's harmonic modes. HSE06's were 8% too low (0.39 eV for each N; a root mean square), which misses our bar of 0.2 eV, DD-PBE0's 8%, r²SCAN's 6% and HISS's 3%. HSE06's changes between metals were off by 22% of the measured changes, within our bar of 50%. In crystalline ZnO, the (0/−1) level's depth under the conduction edge was compared with a measured optical threshold. HSE06's was 45% too shallow (0.95 eV), which misses our bar of 0.3 eV, r²SCAN's 72%, DD-PBE0's 30% and HISS's 27%, though a threshold can overstate a level's depth. There HSE06 puts most of the neutral form's hole on N, as is observed. The level's change between oxides is unchecked. HSE06's gap of amorphous InGaZnO₄ is 21% under measured ones, and DD-PBE0's and HISS's are 8 to 9% over.", "cell": {"atoms": "In24 Ga24 Zn24 O96", "side_Å": 13.91, "film's_density_g/cm³": 4.75}, "site": "cell 2, site 135 (GaZn2), an O that was chosen at random, apart from its cell's others", "that_O_in_the_perfect_film": {"its_metals_(and_how_many_O_each_has)": "Ga at 1.80 Å (4 O), Zn at 1.91 Å (4 O), Zn at 2.10 Å (4 O)", "Bader_charge_e": -1.29, "electron's_potential_energy_over_the_mean_at_O_eV": 0.09, "atoms_within_3.5_Å_of_it_xyz": "O 0.00 0.00 0.00; Ga -0.30 0.29 -1.75; Zn -1.47 -0.07 1.22; Zn 1.83 0.90 0.49; O 1.10 2.64 -0.04; In -0.98 2.84 -0.15; O -1.86 -0.60 -2.36; O 1.24 0.67 -2.72; O -1.97 1.87 1.45; O -0.83 2.07 -2.15; O -2.95 -1.21 0.51; O 2.53 0.06 2.15; O 3.29 0.26 -0.66"}, "cell's_gap_eV": {"r²SCAN": 1.58, "HSE06": 2.71, "DD-PBE0": 4.26, "HISS": 3.59, "HSE06, relaxed": 2.72}, "calculated_static_permittivity_in_the_correction": 8.0, "charges": [{"charge": "+1", "starting_structures": "33, of which 1 shared their charge with a band, or had no bond to hold it", "it_is": "N bonded to an O", "bonds": ["O–N at 1.574 Å"], "its_anions": [{"atom": "O", "its_metals_(and_how_many_O_each_has)": "Zn at 2.03 Å (3 O), In at 2.11 Å (5 O)", "Bader_charge_e": -0.86}, {"atom": "N", "its_metals_(and_how_many_O_each_has)": "Ga at 1.90 Å (3 O), Zn at 1.95 Å (3 O), Zn at 1.98 Å (3 O)", "Bader_charge_e": -0.95}], "from_the_chosen_site_Å": 1.08, "film's_change": {"furthest_move": "O by 1.16 Å", "move_over_0.5_Å": "2 O and 2 Zn", "bonds_broken": "2 Zn–O", "bonds_made": "1 Ga–O"}, "atoms_within_3.5_Å_xyz": "O 0.26 0.73 0.15; N -0.26 -0.73 -0.15; Zn 1.67 -0.72 0.31; Ga -0.55 -0.58 -2.02; Zn -1.79 -1.00 1.03; In -1.45 1.85 -0.36; O -0.89 1.26 -2.33; O -2.40 0.90 1.31; O 0.99 -0.36 -3.03; O 2.34 -1.09 2.04; O 3.09 -0.85 -0.90", "its_own_atoms'_wavenumbers_cm⁻¹": [722, 657, 517, 489, 243, 218], "highest_filled_Kohn–Sham_level,_where_it's_over_the_valence_edge_and_lies_at_the_defect,_from_the_conduction_edge_eV": {"HSE06": -2.54, "DD-PBE0": -4.05, "HISS": -3.38, "HSE06, relaxed": -2.46}, "formation_energy_eV": {"r²SCAN": 5.72, "HSE06": 5.89, "DD-PBE0": 6.57, "HISS": 6.45, "HSE06, relaxed": 5.9}, "of_which_the_images'_correction_in_r²SCAN_eV": 0.12, "to_add_for_a_free_energy_eV": {"against": "1 bar of N₂ and 0.2 bar of O₂", "100 °C": -0.07}}, {"charge": "0", "starting_structures": "7, of which 1 shared their charge with a band, or had no bond to hold it", "its_anions": [{"atom": "N", "its_metals_(and_how_many_O_each_has)": "Ga at 1.88 Å (3 O), Zn at 1.92 Å (3 O), Zn at 2.03 Å (3 O)", "Bader_charge_e": -1.14, "spin": 0.77}], "atoms_with_at_least_0.1_of_the_hole's_spin": [{"atom": "N", "its_metals_(and_how_many_O_each_has)": "Ga at 1.88 Å (3 O), Zn at 1.92 Å (3 O), Zn at 2.03 Å (3 O)", "Bader_charge_e": -1.14, "spin": 0.77, "is_the_defect's_own_atom": true}], "from_the_chosen_site_Å": 0.09, "film's_change": {"furthest_move": "O by 0.07 Å"}, "atoms_within_3.5_Å_xyz": "N 0.00 0.00 0.00; Ga -0.35 0.30 -1.82; Zn -1.52 -0.04 1.18; Zn 1.79 0.87 0.43; O 1.01 2.64 -0.08; In -1.06 2.89 -0.22; O -2.04 1.89 1.39; O 1.19 0.69 -2.81; O -1.91 -0.59 -2.45; O -0.89 2.08 -2.21; O -3.02 -1.17 0.44; O 2.53 0.10 2.12; O 3.28 0.31 -0.73", "formation_energy_eV": {"r²SCAN": 4.34, "HSE06": 4.46, "DD-PBE0": 4.48, "HISS": 4.54, "HSE06, relaxed": 4.45}}, {"charge": "−1", "starting_structures": "23", "it_is": "a nitride ion", "its_anions": [{"atom": "N", "its_metals_(and_how_many_O_each_has)": "Ga at 1.83 Å (3 O), Zn at 1.88 Å (3 O), Zn at 2.00 Å (3 O), In at 2.38 Å (5 O)", "Bader_charge_e": -1.55}], "from_the_chosen_site_Å": 0.37, "film's_change": {"furthest_move": "In by 0.28 Å"}, "atoms_within_3.5_Å_xyz": "N 0.00 0.00 0.00; Ga -0.20 -0.01 -1.82; Zn -1.36 -0.42 1.23; Zn 1.89 0.52 0.39; In -0.72 2.26 -0.10; O 1.38 2.41 -0.07; O -1.95 1.57 1.54; O -0.72 1.79 -2.29; O 1.38 0.39 -2.80; O -1.73 -0.97 -2.47; O -2.85 -1.58 0.46; O 2.70 -0.26 2.09", "its_own_atoms'_wavenumbers_cm⁻¹": [760, 579, 312], "highest_filled_Kohn–Sham_level,_where_it's_over_the_valence_edge_and_lies_at_the_defect,_from_the_conduction_edge_eV": {"r²SCAN": -0.56, "HSE06": -1.38, "DD-PBE0": -2.77, "HISS": -2.03, "HSE06, relaxed": -1.44}, "formation_energy_eV": {"r²SCAN": 4.06, "HSE06": 3.92, "DD-PBE0": 3.4, "HISS": 3.84, "HSE06, relaxed": 3.89}, "of_which_the_images'_correction_in_r²SCAN_eV": 0.16, "to_add_for_a_free_energy_eV": {"against": "1 bar of N₂ and 0.2 bar of O₂", "100 °C": -0.05}}], "between_the_charges'_forms_in_r²SCAN_Å": {"+1 and 0": 1.1, "+1 and −1": 0.8, "0 and −1": 0.4}, "levels_from_the_conduction_edge_eV": {"(+1/−1)": {"r²SCAN": -0.83, "HSE06": -0.99, "DD-PBE0": -1.59, "HISS": -1.3, "HSE06, relaxed": -1.01}, "(+1/0)": {"r²SCAN": -1.39, "HSE06": -1.43, "DD-PBE0": -2.09, "HISS": -1.91, "HSE06, relaxed": -1.45}, "(0/−1)": {"r²SCAN": -0.28, "HSE06": -0.54, "DD-PBE0": -1.08, "HISS": -0.7, "HSE06, relaxed": -0.56}}, "those_levels_over_the_valence_edge_eV": {"(+1/−1)": {"r²SCAN": 0.75, "HSE06": 1.72, "DD-PBE0": 2.67, "HISS": 2.29, "HSE06, relaxed": 1.71}, "(+1/0)": {"r²SCAN": 0.2, "HSE06": 1.27, "DD-PBE0": 2.16, "HISS": 1.69, "HSE06, relaxed": 1.27}, "(0/−1)": {"r²SCAN": 1.3, "HSE06": 2.17, "DD-PBE0": 3.18, "HISS": 2.89, "HSE06, relaxed": 2.16}}, "correlation_energy_U,_the_second_electron's_level_less_the_first's_eV": {"r²SCAN": 1.1, "HSE06": 0.9, "DD-PBE0": 1.02, "HISS": 1.21, "HSE06, relaxed": 0.89}, "stablest_of_these_charges_at_the_conduction_edge,_before_any_hop": {"r²SCAN": "−1", "HSE06": "−1", "DD-PBE0": "−1", "HISS": "−1", "HSE06, relaxed": "−1"}, "those_methods_agree_on_it": true, "formation_energy_of_this_site's_bare_vacancy,_before_any_settling_elsewhere,_by_charge_eV": {"+2": {"r²SCAN": 4.94, "HSE06": 5.29, "DD-PBE0": 6.67, "HISS": 6.29, "HSE06, relaxed": 5.33}, "0": {"r²SCAN": 3.35, "HSE06": 3.23, "DD-PBE0": 3.35, "HISS": 3.56, "HSE06, relaxed": 3.23}}, "energy_of_filling_it_from_½N₂,_with_electrons_at_the_conduction_edge_eV": {"from charge 0 to −1": {"r²SCAN": 0.71, "HSE06": 0.69, "DD-PBE0": 0.05, "HISS": 0.28, "HSE06, relaxed": 0.66}, "from charge +2 to −1": {"r²SCAN": -0.88, "HSE06": -1.37, "DD-PBE0": -3.27, "HISS": -2.44, "HSE06, relaxed": -1.44}}, "note_on_the_runs": "A run of rough relaxations has up to four, with the time of all and the steps of the longest.", "run_times": ["rough r²SCAN relaxations of a search, in our DFT code, 32 runs (168 atoms): 114 to 3,362 s each on 4 vCPUs (AMD EPYC, Intel Xeon).", "relaxations with a learned potential, and not DFT, 2 runs (168 atoms): 3 to 6 s each on one shared H100.", "r²SCAN relaxation and single point, in our DFT code, 3 runs (168 atoms): 274 to 1,022 s each on 8 vCPUs (Intel Xeon).", "single points in HSE06, DD-PBE0, HISS, with the search for lower states, in our DFT code, 3 runs (168 atoms): 46 to 112 s each on one H100.", "HSE06 relaxation and single point, in our DFT code, 3 runs (168 atoms): 24 to 58 s each on one H100.", "r²SCAN force constants by finite differences, in our DFT code, 3 runs (168 atoms): 232 to 980 s each on 8 vCPUs (AMD EPYC, Intel Xeon).", "the molecule N₂ in each method, with its modes, in our DFT code (2 atoms): 230 s on 8 vCPUs (AMD EPYC).", "the molecule O₂ in each method, in our DFT code (2 atoms): 75 s on one H200.", "rough r²SCAN relaxations of a search, in our DFT code (168 atoms): 14 s on one H200.", "r²SCAN relaxation and single point, in our DFT code (168 atoms): 16 s on one H200.", "single points in HSE06, DD-PBE0, HISS, with the search for lower states, in our DFT code (168 atoms): 40 s on one H200.", "HSE06 relaxation and single point, in our DFT code (168 atoms): 22 s on one H200.", "single points in r²SCAN, HSE06, DD-PBE0, HISS, with the search for lower states, in our DFT code (168 atoms): 138 s on one H200.", "single points in HSE06, with the search for lower states, in our DFT code (168 atoms): 42 s on one H200."]}